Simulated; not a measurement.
{"formula": "Fe2TiO5", "space_group": "Cmcm", "property": "surface energy and band edges", "of": {"face": "(1 0 0)", "termination": "Fe2TiO5, with Fe2TiO5 at 1.87 Å beneath it as cut"}, "method": {"name": "r²SCAN+U (U = 2.5 eV on Fe and 1.4 eV on Ti) on a slab", "program": "dft", "known_error": "Magnets with a gap are untested, and on ten faces of other crystals ionisation energies were on average 0.8 eV too low in r²SCAN and 0.4 eV off in HSE06, and up to 1.7 and 1.1 too low. No slab in those tests had a U."}, "notes": ["The slab was started in the crystal's magnetic order, and no other was tried at the face.", "The band edges are the crystal's own, and leave out the face's states in the gap.", "The moments are sizes, for each element's outermost atoms, however deep those lie. Each is within a sphere whose radius is about 0.4 of its atom's shortest bond, so a change in that bond at the face changes the value by that alone.", "The cut breaks 8.1 Fe–O (1.95 Å) and 4.1 Ti–O (1.98 Å) bonds per nm², for the two new faces together.", "With a U, the d or f electrons at a face may have several states, and no other was sought.", "The slab is bare and stoichiometric. A learned potential (PET-OMat) chose its cut and starting positions, from which r²SCAN+U relaxed it, with its middle held. A reconstruction may have been missed.", "The remaining notes are on the crystal's structure and ground state.", "A real form can lie above another if it is made at high pressure or temperature. DFT can also misrank two forms, as r²SCAN puts rutile above anatase, and hcp Co above bcc.", "In our tests on oxides, the gap in r²SCAN with a U missed measured ones by 0.5 eV on average, and was about as often too wide as too narrow.", "r²SCAN+U can choose the wrong magnetic order, or give one to a crystal that really has none."], "values": {"surface_energy_J_per_m2": 1.04, "ionisation_energy_eV": 6.37, "electron_affinity_eV": 3.78, "gap_at_face_eV": 2.42, "filled_surface_states_above_valence_top_eV": 0.17, "tensile_surface_stress_averaged_over_directions_N_per_m": 2.3, "outer_atoms_move_out_from_slab_middle_A": {"O": {"least": -0.05, "greatest": 0.16}, "Ti": -0.14, "Fe": -0.06}, "moment_within_spheres_of_topmost_atoms_μB": {"Fe": 3.82}, "their_moment_within_spheres_in_the_crystal_μB": {"Fe": 3.9}}, "structure": {"cell": {"a": 3.734, "b": 9.875, "c": 9.945}, "sites": [["Fe", "8f", 0, 0.14, 0.0623], ["Ti", "4c", 0, 0.8191, 0.25], ["O", "4c", 0, 0.2527, 0.25], ["O", "8f", 0, 0.0474, 0.6188], ["O", "8f", 0, 0.3064, 0.5783]], "relaxed_in": "r²SCAN+U (U = 2.5 eV on Fe and 1.4 eV on Ti)", "starting_structure": "a calculated one from the Materials Project", "slab": {"atoms": 288, "thickness_A": 16.8, "surface_cell": {"a": 9.95, "b": 19.75, "gamma": 90.0}}}, "ground_state": {"method": "r²SCAN+U", "program": "dft", "energy_above_hull_meV_per_atom": 28, "magnetic_order": "antiferromagnetic"}, "notes_on_the_results": {"notes": ["HSE06 wasn't run on this slab, and so gives no band edges, but it gives the crystal a gap of 3.56 eV.", "Another cut of this face gives 1.04 J/m².", "The remaining notes are on the crystal's structure and ground state.", "Another structure of this formula, one from the Materials Project in space group Cmc2_1, lies 9 meV per atom below the crystal."]}, "run_times": {"this_property": ["The learned potential PET-OMat, first guess at the structure, which DFT may not use (32 atoms): 13 s on 4 vCPUs (AMD EPYC).", "The learned potential PET-OMat, screening and relaxations of candidate slabs, 6 runs: from 8 s (at most 96 atoms) to 9.2 min (at most 200 atoms, 7 faces) on 16 vCPUs (AMD EPYC), summing to 20 min.", "r²SCAN+U relaxation in a fixed cell, 8 runs (spin-polarised, cell with vacuum): from 42 s (64 atoms, 8 k-points, 6 steps) to 11 min (288 atoms, 2 k-points, 5 steps) on 16 vCPUs, summing to 36 min.", "r²SCAN+U single point, 13 runs (spin-polarised): from 14 s (32 atoms, 48 k-points) to 15 min (288 atoms, 6 k-points, cell with vacuum) on 16 vCPUs, summing to 43 min.", "r²SCAN+U single point with band energies, 5 runs (spin-polarised): from 10 s (32 atoms, 24 k-points, bands at 1 k-point) to 21 min (288 atoms, 6 k-points, bands at 9 k-points, cell with vacuum) on 16 vCPUs, summing to 46 min.", "HSE06 single point with band energies (32 atoms, 24 k-points, bands at 1 k-point, spin-polarised): 93 s on 16 vCPUs (AMD EPYC).", "HSE06 single point, 2 runs (64 atoms, 6 k-points, spin-polarised, cell with vacuum): 3.4 to 5.3 min each on 16 vCPUs (Intel Xeon).", "Together these used 41 vCPU-hours.", "These runs were for 4 cuts of its faces together."]}}